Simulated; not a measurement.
{"formula": "TaPtAl", "space_group": "F-43m", "property": "lattice thermal conductivity", "of": {"temperature_K": 300}, "method": {"name": "the phonons' Boltzmann equation with three-phonon, four-phonon and isotope scattering, and wave-like tunnelling between branches, on forces from r²SCAN", "program": "The DFT code, phono3py 4.13 and FourPhonon 1.3, with our own scripts for the force constants", "known_error": "In our test of r²SCAN near 300 K on 44 crystals that are bonded in three dimensions, it lay typically 13% above single crystals' measured values and 50% above polycrystals', and one in ten was off by a factor of 2."}, "notes": ["The conductivity is a mean over directions, for the perfect lattice as it is at 0 K, whether or not that survives to this temperature.", "The force constants were fitted to the forces in 78 randomly displaced supercells, with Born charges found by perturbation theory with r²SCAN.", "The strongest bonds set the cubic forces' share, which says little of a loosely held atom.", "The carriers' medians are weighted by the heat that each mode carries, and that of the free path needn't be the product of the other two. These medians follow whichever modes still carry the heat, so more scattering can raise them.", "Branches are counted from the lowest at each wavevector.", "The phonons' mesh has 4,913 wavevectors, and a listed mode's share of the heat is that of all its equivalent wavevectors together. The modes nearest Γ also stand for the longer waves that the mesh misses, so their shares, and those of the lowest frequencies, depend on the mesh.", "The grains' walls are taken to scatter every phonon.", "The crystal is taken as perfectly ordered, and any mixing of its elements on one kind of site, as in a solid solution, would usually lower the conductivity, and greatly if their masses differ widely.", "Wavevectors q are in the reciprocal axes of the conventional cell.", "The values leave out spin–orbit coupling.", "The remaining notes are on the crystal's structure and ground state.", "In an intermetallic compound, boride, carbide or silicide of a transition metal, the gap in r²SCAN can be too wide as well as too narrow.", "With spin–orbit coupling a gap in r²SCAN is usually too narrow, so it needn't be nearer the real one than the gap without."], "structure": {"cell": {"a": 6.035}, "sites": [["Ta", "4a", 0, 0, 0], ["Pt", "4c", 0.25, 0.25, 0.25], ["Al", "4b", 0.5, 0.5, 0.5]], "relaxed_in": "r²SCAN", "starting_structure": "a calculated one from the Alexandria database"}, "values": {"conductivity_W_per_m_K": 57, "isotopically_pure_conductivity_W_per_m_K": 58, "conductivity_in_100_nm_grains_W_per_m_K": 21, "frequency_below_which_heat_is_carried_in_100_nm_grains_cm-1": {"50%": 95, "90%": 152}, "percent_of_heat_by_the_lowest_three_branches_in_100_nm_grains": 91, "lattice_thermal_diffusivity_mm2_per_s": 27, "isochoric_heat_capacity_MJ_per_m3_K": 2.08, "heat_carriers": {"median_free_path_nm": 160, "median_speed_km_per_s": 2.3, "median_lifetime_ps": 68, "percent_of_heat_capacity_that_carries_half_the_heat": 4.1}, "frequency_below_which_heat_is_carried_cm-1": {"50%": 80, "90%": 120}, "percent_of_heat_by_frequency_cm-1": {"0 to 40": 17, "40 to 60": 16, "60 to 80": 17, "80 to 100": 23, "100 to 120": 16, "120 to 140": 5, "140 to 160": 3, "over 160": 3}, "percent_of_heat_by_branch": {"1": 36, "2": 29, "3": 32, "4": 1, "5": 1, "6": 1, "7 to 9": 1}, "modes_that_carry_the_most_heat": [{"branch": 3, "at": "q = (2/17, 0, 0)", "equivalent_wavevectors": 6, "frequency_cm-1": 31, "speed_km_per_s": 4.6, "lifetime_ps": 660, "percent_of_heat": 3.9}, {"branch": 3, "at": "q = (3/17, 1/17, 1/17)", "equivalent_wavevectors": 24, "frequency_cm-1": 53, "speed_km_per_s": 4.7, "lifetime_ps": 120, "percent_of_heat": 2.1}, {"branch": 1, "at": "q = (3/17, 3/17, 1/17)", "equivalent_wavevectors": 24, "frequency_cm-1": 33, "speed_km_per_s": 2.3, "lifetime_ps": 450, "percent_of_heat": 1.9}, {"branch": 1, "at": "q = (2/17, 2/17, 0)", "equivalent_wavevectors": 12, "frequency_cm-1": 21, "speed_km_per_s": 2.3, "lifetime_ps": 760, "percent_of_heat": 1.8}, {"branch": 3, "at": "q = (1/17, 1/17, 1/17)", "equivalent_wavevectors": 8, "frequency_cm-1": 29, "speed_km_per_s": 5.1, "lifetime_ps": 180, "percent_of_heat": 1.8}, {"branch": 3, "at": "q = (5/17, 3/17, 1/17)", "equivalent_wavevectors": 48, "frequency_cm-1": 90, "speed_km_per_s": 4.0, "lifetime_ps": 69, "percent_of_heat": 1.6}, {"branch": 1, "at": "q = (5/17, 3/17, 1/17)", "equivalent_wavevectors": 48, "frequency_cm-1": 47, "speed_km_per_s": 2.5, "lifetime_ps": 170, "percent_of_heat": 1.5}, {"branch": 3, "at": "q = (2/17, 2/17, 0)", "equivalent_wavevectors": 12, "frequency_cm-1": 46, "speed_km_per_s": 4.8, "lifetime_ps": 140, "percent_of_heat": 1.4}], "heat_capacity_weighted_anharmonic_linewidth_percent_of_frequency": 0.19, "cubic_forces_at_classical_thermal_displacements_percent_of_harmonic": 12, "four_phonon_percent_of_heat_carrying_phonons_scattering": 6, "tunnelling_percent_of_conductivity": 0}, "ground_state": {"method": "r²SCAN", "program": "dft", "energy_above_hull_meV_per_atom": 26, "magnetic_order": "none"}, "notes_on_the_results": {"notes": ["The conductivity would be 8% higher without four-phonon scattering, and 1% lower in the relaxation-time approximation.", "Our own correction for the longest sound waves, which phono3py's mesh samples poorly, gives 4% of the conductivity.", "By the fitted force constants, the lowest optical mode at Γ is 181 cm⁻¹, with 54% of its kinetic energy on Ta and 46% on Pt; and the lowest mode of the waves that double the cell, at L, is 91 cm⁻¹, moving the atoms mostly across the wavevector, with 60% of its kinetic energy on Pt and 38% on Ta. A mode can be low because its atoms are heavy, so these shares needn't show which atom is held most loosely.", "A separate calculation of its harmonic spectrum, by frozen waves, found no imaginary mode at its own wavevectors."]}, "run_times": {"this_property": ["Drawing of randomly displaced supercells: 1 s on 4 vCPUs (AMD EPYC).", "r²SCAN single point, 76 runs: from 9 s (18 atoms, 24 k-points) to 27 s (30 atoms, 12 k-points) on 4 vCPUs (AMD EPYC), summing to 24 min.", "r²SCAN single point, 6 runs (30 atoms): from 9 s (18 k-points) to 20 s (48 k-points) on 16 vCPUs (AMD EPYC), summing to 85 s.", "r²SCAN DFPT permittivity and Born charges with their ground state (3 atoms, 432 k-points, 19×19×19 k-mesh for the density and further k-points of its own for the field's response): 48 s on 4 vCPUs (AMD EPYC).", "phono3py and FourPhonon, phonon Boltzmann transport with three-phonon scattering and randomly sampled four-phonon processes, after a fit of force constants to given forces (3 atoms, 4,913 three-phonon q-points): 1.7 min on 16 vCPUs (AMD EPYC).", "Together these used 2.4 vCPU-hours."]}}